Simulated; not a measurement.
{"formula": "BaCuScS3", "space_group": "Cmcm", "property": "Seebeck coefficient against doping and temperature", "of": {"carriers": "holes"}, "method": {"name": "Boltzmann equation at a constant relaxation time, on r²SCAN's bands with spin–orbit coupling", "program": "The DFT code and BoltzTraP2 26.3.1", "known_error": "In our only tests with gaps over 1 eV in r²SCAN, on three oxides and TiCoSb, whose gaps reach 2.2 eV, it fell short of all 14 measured coefficients, typically by a third. Our checks add no k-points between the lines that a note describes, so a value can occasionally be off by several times what they show, above all where many bands cross near an edge, as in a supercell."}, "notes": ["Each mass is that of one parabolic band with as many holes and the same conductivity or Seebeck coefficient. Those are of the holes alone, and count the undoped crystal's own among them.", "The values without an axis are for grains of all orientations side by side.", "While one sign of carrier conducts, the coefficient depends on how the relaxation time changes with energy, and not on its length. The second set of values has scattering in proportion to the density of states, which in doped crystals missed measurements by more, nearly always falling short, and sometimes had the wrong sign.", "Doping only moves the Fermi level in the static crystal's bands, which is crude at 10²¹ per cm³. Phonon drag and polarons are left out, and whether the crystal can be so doped or so heated isn't calculated.", "The remaining notes are on the crystal's structure and ground state.", "r²SCAN puts Cu's and Ag's filled d levels too high, so such a compound's gap is typically 0.6 to 1.1 eV too narrow, and can close."], "caution": "Some of these results are doubtful; see the notes after them.", "values": {"net_doping_per_cm3": [1e+18, 1e+19, 1e+20, 1e+21], "seebeck_coefficient_microvolt_per_K": {"300 K": [489, 295, 131, 56], "600 K": [613, 416, 233, 100], "900 K": [622, 489, 298, 135]}, "seebeck_coefficient_with_scattering_by_density_of_states_microvolt_per_K": {"300 K": [424, 230, 67, 17], "600 K": [523, 326, 142, 31], "900 K": [480, 392, 202, 53]}, "seebeck_coefficient_by_axis_microvolt_per_K": {"a": {"300 K": [484, 290, 125, 47], "600 K": [601, 404, 220, 93], "900 K": [606, 479, 288, 133]}, "b": {"300 K": [481, 286, 118, 74], "600 K": [602, 405, 224, 125], "900 K": [574, 493, 306, 157]}, "c": {"300 K": [506, 312, 153, 63], "600 K": [643, 446, 261, 102], "900 K": [666, 506, 312, 131]}}, "conductivity_over_relaxation_time_1e18_per_ohm_m_s": {"300 K": [0.033, 0.33, 2.9, 20], "600 K": [0.026, 0.26, 2.5, 19], "900 K": [0.023, 0.21, 2.0, 16]}, "conductivity_over_relaxation_time_by_axis_1e18_per_ohm_m_s": {"a": {"300 K": [0.065, 0.63, 5.4, 32], "600 K": [0.048, 0.47, 4.3, 29], "900 K": [0.039, 0.36, 3.5, 26]}, "b": {"300 K": [0.011, 0.11, 0.95, 5.0], "600 K": [0.0082, 0.082, 0.74, 5.4], "900 K": [0.0072, 0.065, 0.63, 5.2]}, "c": {"300 K": [0.024, 0.23, 2.3, 24], "600 K": [0.023, 0.23, 2.3, 22], "900 K": [0.022, 0.21, 2.1, 18]}}, "undoped_seebeck_coefficient_microvolt_per_K": {"600 K": -158, "900 K": -161}, "undoped_seebeck_coefficient_with_scattering_by_density_of_states_microvolt_per_K": {"600 K": -394, "900 K": -366}, "undoped_seebeck_coefficient_by_axis_microvolt_per_K": {"a": {"600 K": -164, "900 K": -201}, "b": {"600 K": -488, "900 K": -367}, "c": {"600 K": 93, "900 K": 80}}, "undoped_conductivity_over_relaxation_time_1e18_per_ohm_m_s": {"600 K": 0.00015, "900 K": 0.0091}, "undoped_conductivity_over_relaxation_time_by_axis_1e18_per_ohm_m_s": {"a": {"600 K": 0.00028, "900 K": 0.016}, "b": {"600 K": 7.6e-05, "900 K": 0.0044}, "c": {"600 K": 0.00011, "900 K": 0.0065}}, "undoped_carriers_of_each_sign_per_cm3": {"600 K": 2500000000000000.0, "900 K": 1.6e+17}, "fermi_level_below_the_valence_band_top_eV": {"300 K": [-0.08, -0.02, 0.07, 0.23], "600 K": [-0.23, -0.11, 0.02, 0.21], "900 K": [-0.41, -0.24, -0.05, 0.18]}, "conductivity_mass_in_electron_masses": {"300 K": [0.85, 0.86, 0.98, 1.4], "600 K": [1.1, 1.1, 1.1, 1.5], "900 K": [1.3, 1.3, 1.4, 1.7]}, "seebeck_mass_in_electron_masses": {"300 K": [0.96, 0.98, 1.1, 1.9], "600 K": [1.3, 1.3, 1.4, 1.8], "900 K": [1.5, 1.5, 1.6, 1.8]}, "highest_power_factor_over_relaxation_time_1e10_W_per_m_K2_s": {"300 K": 6.7, "600 K": 19, "900 K": 30}, "doping_at_that_power_factor_per_cm3": {"300 K": 6e+20, "600 K": 7e+20, "900 K": 8e+20}, "seebeck_coefficient_at_that_power_factor_microvolt_per_K": {"300 K": 70, "600 K": 121, "900 K": 152}, "with_a_coefficient_of_at_least_100_microvolt_per_K": {"highest_power_factor_over_relaxation_time_1e10_W_per_m_K2_s": {"300 K": 5.4}, "doping_at_that_power_factor_per_cm3": {"300 K": 2e+20}, "seebeck_coefficient_at_that_power_factor_microvolt_per_K": {"300 K": 100}}, "gap_of_these_bands_eV": 1.06}, "structure": {"cell": {"a": 3.894, "b": 13.446, "c": 9.804}, "sites": [["Ba", "4c", 0, 0.256, 0.25], ["Cu", "4c", 0, 0.5329, 0.25], ["Sc", "4a", 0, 0, 0], ["S", "4c", 0, 0.9375, 0.25], ["S", "8f", 0, 0.3732, 0.5544]], "relaxed_in": "r²SCAN", "starting_structure": "a calculated one from the Materials Project"}, "ground_state": {"method": "r²SCAN", "program": "dft", "energy_above_hull_meV_per_atom": 0, "magnetic_order": "none"}, "notes_on_the_results": {"notes": ["The undoped crystal's own electrons and holes change the coefficient by 10 μV/K or more up to 10¹⁸ per cm³ at 900 K, and the second set's often at heavier doping and lower temperature too. Those values hang on the gap, and on giving electrons and holes the same relaxation time. r²SCAN usually makes a gap too narrow. HSE06 gives these bands a gap of 1.76 eV.", "The bands have a gap of 1.06 eV, against a gap of 1.06 eV without spin–orbit coupling.", "Within 0.3 eV of their top, the valence bands have maxima at Γ (one valley), at Γ (one valley, 0.14 eV lower) and at Γ (one valley, 0.25 eV lower).", "The sums count the calculated bands' states within 1.2 eV of the band edges, with BoltzTraP2's limit on the Fermi function's argument (fd._FD_XMAX) set to 60. For the second set, our script finds the mean squared velocity at each energy in bins of 0.005 meV, on up to eight randomly shifted k-meshes.", "BoltzTraP2 interpolated the bands from 693 k-points that symmetry leaves distinct, and misses further points near the edges by about 1 meV. The crystal's lattice planes lie up to 9.8 Å apart, so each k-point near a band edge was put on a line of 16 across the zone, at right angles to those planes. As a check, the sums were repeated with lines of half as many, and with a Fourier series that is smoother from one line to the next, each time with other random shifts. That changes the given tables of Seebeck coefficients and conductivities by 3% or less, with a coefficient's size taken as at least 86 μV/K and at most 500.", "The undoped values hang on the gap, and the coefficient above all on the assumption that electrons and holes have the same relaxation time. At 600 K they hold only for a perfect crystal, since a real one's defects can outnumber so few carriers. At 300 K so few carriers cross the gap that they aren't given.", "The highest power factor is sought among the dopings of 10¹⁷ to 10²¹ per cm³ that give the coefficient the carriers' own sign, and leave the Fermi level within 0.5 eV of the gap. At 300 K its coefficient is under 100 μV/K in size, so the carriers' own conduction of heat would leave a poor thermoelectric."]}, "run_times": {"this_property": ["r²SCAN+SOC single point with band energies, 6 runs (12 atoms, 48 k-points): from 16 s (bands at 42 k-points) to 94 s (bands at 182 k-points) on 16 vCPUs, summing to 4.8 min.", "BoltzTraP2, band interpolation and Boltzmann transport, 3 runs (12 atoms, 10 bands): from 13 s to 14 s (both of those: 693 irreducible k-points) on 4 vCPUs (AMD EPYC), summing to 40 s.", "BoltzTraP2, band interpolation and search for valleys (12 atoms, 10 bands, 155 irreducible k-points): 2 s on 4 vCPUs (Intel Xeon).", "Together these used 79 vCPU-minutes."]}}